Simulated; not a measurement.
{"formula": "Gd2OSeF2", "space_group": "P6_3/m", "property": "lattice thermal conductivity", "of": {"temperature_K": 600}, "method": {"name": "the phonons' Boltzmann equation with three-phonon, four-phonon and isotope scattering but none by spins, and wave-like tunnelling between branches, on forces from r²SCAN", "program": "The DFT code, phono3py 4.13 and FourPhonon 1.3, with our own scripts for the force constants", "known_error": "In our test of r²SCAN near 300 K on 7 crystals with such strongly damped phonons, it was typically a factor of 1.4 from the measured value, and mostly too low. None of those was a metal or a magnet, or held hydrogen."}, "notes": ["The crystal is taken as perfectly ordered, and any mixing of its elements on one kind of site, as in a solid solution, would usually lower the conductivity, and greatly if their masses differ widely.", "The conductivity is a mean over directions, for the perfect lattice as it is at 0 K, whether or not that survives to this temperature.", "The force constants were fitted to the forces in 40 randomly displaced supercells, with Born charges found by perturbation theory with PBEsol, on the crystal as relaxed in that.", "The strongest bonds set the cubic forces' share, which says little of a loosely held atom.", "The carriers' medians are weighted by the heat that each mode carries, and that of the free path needn't be the product of the other two. These medians follow whichever modes still carry the heat, so more scattering can raise them.", "The carriers' speed along a direction is only its part that way, and the figures that name no direction are of the mean.", "Branches are counted from the lowest at each wavevector.", "The phonons' mesh has 135 wavevectors, and a listed mode's share of the heat is that of all its equivalent wavevectors together. The modes nearest Γ also stand for the longer waves that the mesh misses, so their shares, and those of the lowest frequencies, depend on the mesh.", "Tunnelling between branches is in the conductivity, and is left out of the shares of the heat and of the medians.", "An element's sites are numbered in the order in which the structure lists them.", "The heat capacity and the diffusivity too are the vibrations' alone.", "Wavevectors q are in the reciprocal axes of the conventional cell.", "The remaining notes are on the crystal's structure and ground state.", "The gap in r²SCAN is typically 20 to 30% too narrow, by our tests.", "r²SCAN can choose the wrong magnetic order, or give one to a crystal that really has none."], "caution": "Some of these results are doubtful; see the notes after them.", "values": {"conductivity_W_per_m_K": 1.8, "conductivity_by_axis_W_per_m_K": {"a": 1.2, "b": 1.2, "c": 3.0}, "isotopically_pure_conductivity_W_per_m_K": 1.8, "conductivity_in_100_nm_grains_W_per_m_K": 1.5, "conductivity_by_axis_within_one_100_nm_grain_W_per_m_K": {"a": 0.97, "b": 0.97, "c": 2.6}, "frequency_below_which_heat_is_carried_in_100_nm_grains_cm-1": {"50%": 59, "90%": 142}, "percent_of_heat_by_the_lowest_three_branches_in_100_nm_grains": 49, "lattice_thermal_diffusivity_mm2_per_s": 0.74, "isochoric_heat_capacity_MJ_per_m3_K": 2.41, "heat_carriers": {"median_free_path_nm": 13, "median_speed_km_per_s": 2.2, "median_lifetime_ps": 5.8, "percent_of_heat_capacity_that_carries_half_the_heat": 0.82}, "heat_carriers_along_the_best_direction": {"median_speed_km_per_s": 1.7, "median_lifetime_ps": 3.9, "percent_of_heat_capacity_that_carries_half_the_heat": 1.5}, "heat_carriers_along_the_worst_direction": {"median_speed_km_per_s": 1.7, "median_lifetime_ps": 12, "percent_of_heat_capacity_that_carries_half_the_heat": 0.13}, "frequency_below_which_heat_is_carried_cm-1": {"50%": 50, "90%": 135}, "percent_of_heat_by_frequency_cm-1": {"0 to 40": 35, "40 to 60": 25, "60 to 80": 12, "80 to 100": 10, "100 to 120": 5, "120 to 140": 5, "140 to 160": 3, "160 to 180": 1, "over 180": 5}, "percent_of_heat_by_branch": {"1": 18, "2": 18, "3": 21, "4": 6, "5": 4, "6": 3, "7 to 108": 30}, "modes_that_carry_the_most_heat": [{"branch": 3, "at": "q = (1/3, 0, 0)", "equivalent_wavevectors": 6, "frequency_cm-1": 41, "speed_km_per_s": 3.5, "lifetime_ps": 13, "percent_of_heat": 7.6}, {"branch": 3, "at": "q = (0, 0, 1/15)", "equivalent_wavevectors": 2, "frequency_cm-1": 30, "speed_km_per_s": 5.1, "lifetime_ps": 32, "percent_of_heat": 7.1}, {"branch": 2, "at": "q = (1/3, 0, 1/15)", "equivalent_wavevectors": 12, "frequency_cm-1": 30, "speed_km_per_s": 2.5, "lifetime_ps": 14, "percent_of_heat": 7.0}, {"branch": 1, "at": "q = (1/3, 0, 0)", "equivalent_wavevectors": 6, "frequency_cm-1": 23, "speed_km_per_s": 2.2, "lifetime_ps": 25, "percent_of_heat": 5.8}, {"branch": 1, "at": "q = (1/3, 0, 1/15)", "equivalent_wavevectors": 12, "frequency_cm-1": 27, "speed_km_per_s": 2.3, "lifetime_ps": 12, "percent_of_heat": 4.6}, {"branch": 2, "at": "q = (1/3, 0, 2/15)", "equivalent_wavevectors": 12, "frequency_cm-1": 39, "speed_km_per_s": 2.3, "lifetime_ps": 9.1, "percent_of_heat": 2.7}, {"branch": 2, "at": "q = (1/3, 0, 0)", "equivalent_wavevectors": 6, "frequency_cm-1": 25, "speed_km_per_s": 2.5, "lifetime_ps": 8.6, "percent_of_heat": 2.6}, {"branch": 7, "at": "q = (1/3, 0, 2/15)", "equivalent_wavevectors": 12, "frequency_cm-1": 69, "speed_km_per_s": 3.3, "lifetime_ps": 4.0, "percent_of_heat": 2.5}], "heat_capacity_weighted_anharmonic_linewidth_percent_of_frequency": 4.4, "cubic_forces_at_classical_thermal_displacements_percent_of_harmonic": 22, "four_phonon_percent_of_heat_carrying_phonons_scattering": 9, "tunnelling_percent_of_conductivity": 23}, "structure": {"cell": {"a": 13.519, "c": 3.786}, "sites": [["Gd", "6h", 0.0555, 0.2898, 0.25], ["Gd", "6h", 0.118, 0.6028, 0.25], ["O", "6h", 0.4275, 0.0147, 0.25], ["Se", "6h", 0.487, 0.2814, 0.25], ["F", "6h", 0.0667, 0.7514, 0.25], ["F", "6h", 0.2089, 0.1071, 0.25]], "relaxed_in": "r²SCAN", "starting_structure": "a calculated one from the Materials Project"}, "ground_state": {"method": "r²SCAN", "program": "dft", "energy_above_hull_meV_per_atom": 0, "magnetic_order": "antiferromagnetic", "kind_of_order_is_decided_in_this_method": false}, "notes_on_the_results": {"notes": ["The forces are those of the antiferromagnetic state that was calculated, at 0 K. Its spins then have less symmetry than the crystal, so the fit averages the force constants over their domains, and misses the harmonic forces by 0.3%. Heat that the spins carry is left out, and so is their scattering of phonons. That scattering would lower the lattice's part, above all where the spins are disordered. In our test at 300 K, MnF₂, MnO and MnTe, and NiO and Fe₂O₃ with a U, came out at 0.7 to 1.4 times their measured conductivities, but Cr₂O₃ at 3.4 times.", "The conductivity would be 8% higher without four-phonon scattering, and 1% higher in the relaxation-time approximation.", "Our own correction for the longest sound waves, which phono3py's mesh samples poorly, gives 11% of the conductivity.", "The grains' walls are taken to scatter every phonon. The conductivity in grains includes 0.42 W/(m K) of tunnelling, which was calculated again with the walls' scattering added to the modes' widths. The values by axis within one grain include tunnelling.", "Tunnelling isn't calculated again for the mean values without four-phonon scattering and with one isotope of each element, but is held at 0.42 W/(m K).", "By the fitted force constants, the lowest optical mode at Γ is 56 cm⁻¹, moving the atoms mostly perpendicular to c, with 84% of its kinetic energy on Gd (42% on Gd2 and 42% on Gd1); and the lowest mode of the waves that double the cell, at M, is 30 cm⁻¹, moving the atoms mostly perpendicular to c, with 73% of its kinetic energy on Gd (39% on Gd2 and 34% on Gd1) and 17% on Se. Under 40 cm⁻¹ the fit can be off by tens of cm⁻¹, and can hide a weak instability. A mode can be low because its atoms are heavy, so these shares needn't show which atom is held most loosely.", "At 600 K its phonons are strongly damped. Heat then also shifts their frequencies, which is left out, and can change the value by a third or more.", "A separate calculation of its harmonic spectrum, by frozen waves, found no imaginary mode at its own wavevectors.", "The remaining notes are on the crystal's structure and ground state.", "The magnetic order is undecided, since the lowest states are too close to rank with confidence."]}, "run_times": {"this_property": ["Drawing of randomly displaced supercells: 3 s on 4 vCPUs (AMD EPYC).", "r²SCAN single point, 44 runs (spin-polarised): from 37 s (108 atoms, 2 k-points) to 4.5 min (180 atoms, 4 k-points) on 16 vCPUs (AMD EPYC), summing to 65 min.", "PBEsol single point, 2 runs (36 atoms, spin-polarised): 37 s (24 k-points) and 63 s (84 k-points) on 16 vCPUs (AMD EPYC).", "PBEsol relaxation (36 atoms, 24 k-points, spin-polarised, 6 steps): 38 s on 16 vCPUs (AMD EPYC).", "PBEsol single point with band energies, 2 runs (36 atoms, 84 k-points, spin-polarised): 1.9 min (bands at 35 k-points) and 3.1 min (bands at 87 k-points) on 16 vCPUs (AMD EPYC).", "PBEsol DFPT permittivity and Born charges with their ground state (36 atoms, 32 k-points, further k-points of its own for the field's response, spin-polarised): 14 min on 16 vCPUs (AMD EPYC).", "phono3py and FourPhonon, phonon Boltzmann transport with three-phonon scattering and randomly sampled four-phonon processes, after a fit of force constants to given forces (36 atoms, 135 three-phonon q-points): 11 min on 16 vCPUs (AMD EPYC).", "Together these used 26 vCPU-hours."]}}